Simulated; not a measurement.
{"formula": "GaSb", "space_group": "F-43m", "property": "the band gap in LAK, TASK, mTASK or HLE17, semilocal stand-ins for a hybrid", "method": {"name": "a meta-GGA made for gaps, starting from the crystal as relaxed in r²SCAN+rVV10", "program": "VASP 6.6.1", "settings": {"functional": "TASK"}, "run_in": "TASK", "in_general": "Each meta-GGA is self-consistent on the ground state's structure and magnetic order, without spin–orbit coupling. In our tests against measured gaps, mean errors for s–p semiconductors and wide-gap insulators were: TASK +0.1 and −0.5 eV, mTASK +0.4 and +0.5, LAK −0.2 and −2.4, HLE17 −0.3 and −1.7, and r²SCAN −0.6 and −2.5. All were low for oxides with empty d shells, and TASK averaged −0.7 in oxides and fluorides. VASP gives the levels, and our own scripts find the band edges. Any check in GPAW calls Libxc through a wrapper of our own for LAK and HLE17, and makes some of its PAW files afresh."}, "structure": {"cell": {"a": 6.104}, "sites": [["Ga", "4a", 0, 0, 0], ["Sb", "4c", 0.25, 0.25, 0.25]], "relaxed_in": "r²SCAN+rVV10", "starting_structure": "a calculated one from the Materials Project"}, "values": {"band_gap_in_TASK_in_eV": 0.88, "excess_of_the_least_direct_gap_over_the_band_gap_in_TASK_in_eV": 0}, "notes_on_the_results": {"notes": ["Band gap in TASK, by VASP, on the structure that r²SCAN+rVV10 gave: 0.88 eV, direct, at Γ.", "Band gap in r²SCAN+rVV10 itself, by our DFT code in the ground state: 0.51 eV, direct, at Γ."]}, "run_times": {"this_calculation": ["VASP, TASK ground state and band-edge search (2 atoms, 7×7×7 k-mesh): 29 s on 16 vCPUs (AMD EPYC)."]}}